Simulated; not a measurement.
{"formula": "Na4SrSi3O9", "space_group": "R32", "property": "Bader charges", "method": {"name": "r²SCAN, with Bader's analysis of the density", "program": "our DFT code", "known_error": "In our tests on over 100 crystals, our DFT code's and VASP's mean charges of an element differed by 0.01 e in the median, and by about 0.3 e at most, in perchlorates, where our DFT code's match a calculation with all the electrons."}, "notes": ["Sites are numbered by element in the order of the structure's list, and are given only where an element's atoms differ by 0.05 e or more.", "A Bader charge is not an oxidation state: in a salt it's usually smaller, and in an alloy it also counts how the atoms share the space.", "Our own script averages the atoms' charges, and gives any maximum of the density on a bond between two like atoms of a non-metal or metalloid to those atoms.", "The remaining notes are on the crystal's structure and ground state.", "The gap in r²SCAN is typically 20 to 30% too narrow, by our tests."], "structure": {"cell": {"a": 10.779, "c": 6.557}, "sites": [["Na", "3a", 0, 0, 0], ["Na", "9e", 0.4802, 0, 0.5], ["Sr", "3b", 0, 0, 0.5], ["Si", "9d", 0.5339, 0, 0], ["O", "9e", 0.7404, 0, 0.5], ["O", "18f", 0.0634, 0.2022, 0.2309]], "relaxed_in": "r²SCAN", "starting_structure": "a calculated one from the Materials Project"}, "values": {"mean_charges_e": {"Na": 0.89, "Sr": 1.64, "Si": 3.31, "O": -1.68}, "charges_of_unlike_sites_e": {"O1": -1.73, "O2": -1.66}, "mean_basin_volumes_Å3": {"Na": 8.9, "Sr": 16.1, "Si": 2.8, "O": 17.8}}, "ground_state": {"method": "r²SCAN", "program": "our DFT code", "energy_above_hull_meV_per_atom": 36, "magnetic_order": "none"}, "run_times": {"this_property": ["Our DFT code, r²SCAN single point with Bader charges (17 atoms, 6×6×6 k-mesh): 27 s on 4 vCPUs (AMD EPYC)."]}}